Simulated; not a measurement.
{"formula": "Sc4NiAu2Zn", "space_group": "R-3m", "property": "plasma frequency and Fermi velocity", "method": {"name": "r²SCAN", "program": "The DFT code and BoltzTraP2 26.3.1", "known_error": "In our tests on 28 metals, its plasma frequencies missed the measured ones by 13% in the median and were mostly too high, most of all in the magnets Fe and FeSn, at 1.7 and 2.6 times the measured."}, "notes": ["BoltzTraP2 interpolated the bands from 1030 irreducible k-points. The sums over the Fermi surface are at 300 K, without spin–orbit coupling. The plasma frequency is Drude's, unscreened. All electrons are taken to have one mean free path λ, which isn't calculated. Correlations that make electrons heavier are left out."], "values": {"plasma_frequency_eV": 4.5, "rms_fermi_velocity_1e5_m_per_s": 4.82, "resistivity_times_mean_free_path_1e-16_ohm_m2": 12.1, "lowest_plasma_frequency_eV": 4.13, "highest_plasma_frequency_eV": 4.67, "resistivity_times_mean_free_path_along_best_axis_1e-16_ohm_m2": 11.3, "resistivity_times_mean_free_path_along_worst_axis_1e-16_ohm_m2": 14.0}, "structure": {"cell": {"a": 4.702, "c": 22.903}, "sites": [["Sc", "6c", 0, 0, 0.1198], ["Sc", "6c", 0, 0, 0.3709], ["Ni", "3a", 0, 0, 0], ["Au", "6c", 0, 0, 0.2449], ["Zn", "3b", 0, 0, 0.5]], "relaxed_in": "r²SCAN", "starting_structure": "a calculated one from the Alexandria database"}, "ground_state": {"method": "r²SCAN", "program": "dft", "energy_above_hull_meV_per_atom": 32, "magnetic_order": "none"}, "notes_on_the_results": {"notes": ["The plasma frequency is 4.67 eV in the ab plane and 4.13 along c, with a root mean square of 4.50. On their own k-mesh, these sums have 0.61 states per eV and atom at the Fermi level.", "The resistivity times λ is 11.3 × 10⁻¹⁶ Ω m² in the ab plane and 14.0 along c, with a harmonic mean of 12.1."]}, "run_times": {"this_property": ["r²SCAN single point with band energies, 2 runs (8 atoms, 338 k-points): 15 s (bands at 58 k-points) and 21 s (bands at 144 k-points) on 4 vCPUs (AMD EPYC).", "r²SCAN single point with band energies, 5 runs (8 atoms, 338 k-points): from 14 s (bands at 320 k-points) to 24 s (bands at 1,030 k-points) on 16 vCPUs (AMD EPYC), summing to 84 s.", "BoltzTraP2, band interpolation and Boltzmann transport, 4 runs (8 atoms, 6 bands): from 4 s (58 irreducible k-points) to 13 s (1,030 irreducible k-points) on 4 vCPUs (AMD EPYC), summing to 29 s.", "Together these used 27 vCPU-minutes."]}}